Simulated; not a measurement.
{"formula": "Zr6SnBi", "space_group": "Pm-3", "property": "orbital make-up of the electronic states", "method": {"name": "r²SCAN, with Löwdin's projections of the states", "program": "our DFT code", "known_error": "In our tests on 61 crystals, our DFT code and VASP agreed within 0.05 eV on a centre and 1 point on a share nine times in ten, but another choice of orbitals often changes a share by 10 to 60% of itself, and typically moves a centre by 0.1 eV, or by 0.3 for an early metal's d and 0.7 for a metal's p."}, "notes": ["Our DFT code projects the states on free atoms' orbitals, made orthogonal by Löwdin's method, and our own script averages over energy, so counts and shares are approximate.", "The values leave out spin–orbit coupling."], "caution": "The crystal's structure or ground state is in some doubt; see the notes after the results.", "structure": {"cell": {"a": 5.664}, "sites": [["Zr", "6f", 0.2469, 0, 0.5], ["Sn", "1a", 0, 0, 0], ["Bi", "1b", 0.5, 0.5, 0.5]], "relaxed_in": "r²SCAN", "starting_structure": "a calculated one from the Alexandria database"}, "values": {"filled_shells": null, "shares_at_the_fermi_level_percent": null}, "ground_state": {"method": "r²SCAN", "program": "our DFT code", "energy_above_hull_meV_per_atom": 41, "magnetic_order": "ferromagnetic", "kind_of_order_is_decided_in_this_method": false}, "notes_on_the_results": {"notes": ["A run for this analysis departs from the ground state's: a moment differs by 0.28 μB. So one of the two isn't converged, or they are in different states. For that reason its figures, which follow, don't count as the crystal's values. Filled states per atom, of the shells that this analysis covers, with their centre, and in brackets their mean energies around the 10% and the 90% mark: Zr 4d, 3.2 electrons at −1.45 eV (−3.86 to −0.21); Sn 5s, 1.3 electrons at −8.11 eV (−8.35 to −6.43); Sn 5p, 3.1 electrons at −2.88 eV (−4.36 to −1.24); Bi 6s, 1.6 electrons at −11.85 eV (−11.98 to −10.36); Bi 6p, 3.6 electrons at −3.74 eV (−4.70 to −1.76). Energies are from the Fermi level, and states are counted down to −17 eV. A shell may have gaps between its marks, and a little weight in a distant band can pull either one far out.", "A run for this analysis departs from the ground state's: a moment differs by 0.28 μB. So one of the two isn't converged, or they are in different states. For that reason its figures, which follow, don't count as the crystal's values. States at the Fermi level, per eV and per atom of each element: Zr 4d 1.514, Sn 5s 0.018, Sn 5p 0.229, Bi 6s 0.022 and Bi 6p 0.223. So the states there are 87% Zr 4d, 2% Sn 5p, 2% Bi 6p and 8% in other orbitals. All the states, of both spins, per eV and atom: 1.302 at the Fermi level. Below it they average 1.294 over 0.3 eV and 1.103 over 1.5 eV, and above it 1.388 and 0.779. Within 1.5 eV of the Fermi level, and averaged over about 0.1 eV, that density is highest (1.49) at +0.25 eV, and stays above half of that from −0.38 to +0.58 eV. It is lowest (0.30) at +0.95 eV.", "The remaining notes are on the crystal's structure and ground state.", "The magnetic order is undecided, since the lowest states are too close to rank with confidence. DFT often gives a metal weak moments that the real one lacks, so this one's may not be real."]}, "run_times": {"this_property": ["Our DFT code, r²SCAN single point with density of states, 2 runs (8 atoms, 12×12×12 k-mesh for the density of states, spin-polarised): 23 s (7×7×7 k-mesh) and 6.5 min (10×10×10 k-mesh) on 16 vCPUs."]}}